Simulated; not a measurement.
{"formula": "In2S3", "space_group": "I4_1/amd", "property": "point defect", "of": {"defect": "interstitial In"}, "method": {"name": "r²SCAN supercell at one k-point, searched from several starting structures in PBEsol, corrected for its size, and set against HSE06's band edges", "program": "VASP 6.6.1, with our DFT code for the band edges and the permittivity, and pydefect 0.10.1 for the correction", "known_error": "This sort of defect wasn't checked systematically, but donors' levels deeper than 0.1 eV were 0.4 eV from measured ones on average, and anion vacancies' 0.6 eV; formation energies were 0.5 eV off for Schottky and Frenkel pairs, nearly all in halides, and a like calculation of neutral oxygen vacancies was 0.8 eV off."}, "notes": ["Charges from +3 to +1 were calculated, in a supercell of 80 atoms whose images lie 10.9 Å apart. There, at one mean-value k-point, away from Γ, VASP relaxed ten defect structures with PBEsol, and then, with r²SCAN, the best at each charge that the defect held. A relaxation stops, often at its first step in the second functional, once it is predicted to gain under 4 meV more in the first or 8 meV in the second, and that gain is counted. One that runs out of steps may have up to 50 meV left. The size correction (after Kumagai and Oba) uses a static permittivity of 12.2 to 12.8 by axis.", "Only its likeliest places were calculated, so a lower one may have been missed. Only the nearest neighbours are listed, so longer bonds may be left out.", "The remaining notes are on the crystal's structure and ground state.", "The gap in r²SCAN is typically 20 to 30% too narrow, by our tests."], "caution": "Some of these results are doubtful; see the notes after them.", "values": {"host_band_gap_eV": 1.87, "stable_charges": [3, 2, 1, 0], "further_charges_may_be_stable": true, "transition_levels": [{"charges": "+3/+2", "above_valence_band_eV": 1.72, "below_conduction_band_eV": 0.15, "kind": "shallow donor"}, {"charges": "+2/+1", "above_valence_band_eV": 1.8, "below_conduction_band_eV": 0.07, "kind": "shallow donor"}, {"charges": "+1/0", "above_valence_band_eV": 1.85, "below_conduction_band_eV": 0.02, "kind": "shallow donor"}], "formation_energy_with_fermi_level_at_valence_band_top_eV": {"+3": -4.74, "+2": -3.02, "+1": -1.23, "0": 0.62}, "formation_energy_with_fermi_level_in_mid_gap_eV": -1.94, "growth_for_these_energies": {"favours_the_defect": "most", "chemical_potentials_from_elements_at_0_K_eV": {"In": -0.38}, "in_equilibrium_with": ["solid InS from the Materials Project"]}, "opposite_growth": {"chemical_potentials_from_elements_at_0_K_eV": {"In": -1.92}, "in_equilibrium_with": ["elemental S"], "adds_to_formation_energy_eV": 1.54}}, "structure": {"origin_choice": 2, "cell": {"a": 7.678, "c": 32.653}, "sites": [["In", "8c", 0, 0, 0], ["In", "8e", 0, 0.25, 0.2045], ["In", "16h", 0, 0.018, 0.6679], ["S", "16h", 0, 0.0066, 0.7493], ["S", "16h", 0, 0.0118, 0.0778], ["S", "16h", 0, 0.0217, 0.4129]], "relaxed_in": "r²SCAN", "starting_structure": "a measured one from the Crystallography Open Database"}, "ground_state": {"method": "r²SCAN", "program": "our DFT code", "energy_above_hull_meV_per_atom": 0, "magnetic_order": "none"}, "notes_on_the_results": {"notes": ["Aligned by the mean electrostatic potential, HSE06's valence-band top lies 0.39 eV below r²SCAN's, and its conduction-band bottom 0.08 eV above r²SCAN's, whose gap is 1.40 eV with the supercell's settings. Unless it is said below, a deep level stays put while those edges move, so its depth changes by that edge's shift.", "The level (+3/+2) is shallow: no deeper state of its electron was found by a search that began in PBEsol, and a hydrogen-like model with a calculated band mass of 0.2 free-electron masses binds it by roughly 0.15 eV. The level (+2/+1) is shallow: no deeper state of its electron was found by a search that began in PBEsol, and a hydrogen-like model with a calculated band mass of 0.2 free-electron masses binds it by roughly 0.069 eV. The level (+1/0) is shallow: no supercell had that charge, and a hydrogen-like model with a calculated band mass of 0.2 free-electron masses binds it by roughly 0.017 eV.", "At a charge of +3, it has 4 S at 2.49 Å.", "At a charge of +1 it or the atoms near it can rearrange, but the best such structure that was found misses being stable by 0.11 eV where it comes nearest: it has 3 S at 2.61 Å and 1 In at 3.06 Å.", "From its element at 0 K, whatever else that would form, it costs 0.38 eV less.", "No run was made at a charge of 0, so a deeper state there isn't ruled out. No run was made at a negative charge, since the search stops where PBEsol shows no level of the defect's own for more electrons, so such a state isn't ruled out.", "With the Fermi level less than 1.58 eV above the valence-band top its energy is below zero, so it would form until it had pushed the Fermi level back."]}, "run_times": {"this_property": ["Our DFT code, r²SCAN single point (40 atoms, 9 k-points): 25 s on 4 vCPUs (Intel Xeon Platinum 8259CL).", "Our DFT code, HSE06 single point with band energies (40 atoms, 9 k-points, bands at 1 k-point): 75 s on 32 vCPUs (AMD EPYC).", "Our DFT code, r²SCAN single point with band energies (40 atoms, 25 k-points, bands at 4 k-points): 55 s on 4 vCPUs (Intel Xeon Platinum 8259CL).", "Our DFT code, r²SCAN DFPT Γ-point phonons, permittivity and Born charges with their ground state (40 atoms, 25 k-points, further k-points of its own for the field's response): 10 s on one H100 GPU.", "pydefect, finite-size charge corrections, 15 runs: 1 to 4 s each on 4 vCPUs (AMD EPYC), summing to 37 s.", "Its runs, timed or not, include those on the perfect crystal, and any on an element, but not those behind its hull of competing phases."]}}